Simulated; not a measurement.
{"formula": "Eu2BiS4", "space_group": "Pnma", "property": "electric field gradients and quadrupole couplings", "method": {"name": "r²SCAN", "program": "dft", "known_error": "In our tests on 74 crystals, none a known magnet or with a U, 83 quadrupole couplings lay typically 10% from the measured ones, but small ones can be far off, and in four salts with nearly degenerate d orbitals Fe's Mössbauer splittings were mostly 1.6 to 3 times too large."}, "notes": ["The gradients are for atoms at rest. Vzz is the tensor's principal value of largest size. A coupling is the size of eQVzz/h, for the isotope's tabulated quadrupole moment Q (Stone, IAEA, INDC(NDS)-0833, 2021, and for Bi arXiv:2503.19488). A site's number counts its element's sites in the structure's order. The gradients are calculated with harder PAW data than usual, which can change the gradients at elements other than Bi by about a tenth.", "Spin–orbit coupling is left out, which can move the gradients at and beside Eu and Bi. In our tests it moved some heavy elements' by next to nothing, and Bi's in Bi₂Se₃ by over half.", "We haven't compared a gradient at Eu with measurement, so the known error doesn't cover it.", "The gradients are those of the magnetic state, whose order, uneven filling of the orbitals or slight distortion can give a site a gradient or an asymmetry that the structure's symmetry forbids. Where it makes a site's atoms differ, the largest is given. An NQR line leaves out the hyperfine field of that order, which would split it.", "The remaining notes are on the crystal's structure and ground state.", "r²SCAN can make the volume of a compound of divalent Eu 5% too small.", "r²SCAN can choose the wrong magnetic order in a metal."], "caution": "The crystal's structure or ground state is in some doubt; see the notes after the results.", "values": {"sites": {"Eu1": {"Vzz_1e21_V_per_m2": null}, "Eu2": {"Vzz_1e21_V_per_m2": 7.1, "asymmetry": 0.31, "isotope": "151Eu", "quadrupole_coupling_size_MHz": 155, "highest_NQR_line_MHz": 45.6}, "Bi": {"Vzz_1e21_V_per_m2": -13.3, "asymmetry": 0.51, "Vzz_axis": "at 36° to its shortest bond (to S)", "isotope": "209Bi", "quadrupole_coupling_size_MHz": 136, "highest_NQR_line_MHz": 22.2}, "S1": {"Vzz_1e21_V_per_m2": -7.88, "asymmetry": 0.51, "isotope": "33S", "quadrupole_coupling_size_MHz": 13.2, "highest_NQR_line_MHz": 6.9}, "S2": {"Vzz_1e21_V_per_m2": -1.69, "asymmetry": 0.09, "isotope": "33S", "quadrupole_coupling_size_MHz": 2.84, "highest_NQR_line_MHz": 1.42}, "S3": {"Vzz_1e21_V_per_m2": 6.99, "asymmetry": 0.11, "isotope": "33S", "quadrupole_coupling_size_MHz": 11.7, "highest_NQR_line_MHz": 5.88}, "S4": {"Vzz_1e21_V_per_m2": 1.77, "asymmetry": 0.41, "isotope": "33S", "quadrupole_coupling_size_MHz": 2.97, "highest_NQR_line_MHz": 1.53}}}, "structure": {"cell": {"a": 11.64, "b": 4.043, "c": 14.549}, "sites": [["Eu", "4c", 0.1105, 0.25, 0.0983], ["Eu", "4c", 0.2704, 0.25, 0.3474], ["Bi", "4c", 0.0628, 0.25, 0.6073], ["S", "4c", 0.0197, 0.25, 0.2911], ["S", "4c", 0.06, 0.25, 0.9064], ["S", "4c", 0.2588, 0.25, 0.6997], ["S", "4c", 0.3268, 0.25, 0.9829]], "relaxed_in": "r²SCAN", "starting_structure": "a calculated one from the Materials Project"}, "ground_state": {"method": "r²SCAN", "program": "dft", "energy_above_hull_meV_per_atom": 0, "magnetic_order": "ferromagnetic"}, "notes_on_the_results": {"notes": ["In 10²¹ V/m², Vzz comes out as −4.91 (asymmetry 0.25) at Eu1. That isn't given as a value, since the f shell isn't half full, and this calculation can't be relied on for which of its orbitals are filled.", "By Löwdin's projections, Bi's p orbital along the axis of Vzz holds 0.75 electrons, and the two across it 0.70 each on average. These counts move charge from anions to cations, so they compare only between sites with like neighbours, and to about 0.03 electron. In our tests an imbalance of under 0.2 electron followed the gradient poorly.", "At Eu2, S1, S2, S3 and S4, a coarser mesh of k-points may change the gradient by up to a quarter, or by 0.04 × 10²¹ V/m² where it is small.", "The remaining notes are on the crystal's structure and ground state.", "The ground state's Fermi level lies about 0.2 eV below a gap of about 1.2 eV, with 4 holes between them for every 28 atoms. r²SCAN puts europium's filled 4f states too high, which often closes a gap, and then makes its magnetic order unreliable. In that functional the crystal's electrons nearly fill whole bands, so the real one may well be a semiconductor."]}, "run_times": {"this_property": ["r²SCAN single point with electric field gradients, 2 runs (28 atoms, spin-polarised, 800 eV cutoff): 7.9 min (84 k-points) and 19 min (162 k-points) on 16 vCPUs (AMD EPYC).", "r²SCAN single point (28 atoms, 144 k-points, spin-polarised): 5.8 min on 16 vCPUs (AMD EPYC).", "Together these used 8.8 vCPU-hours."]}}